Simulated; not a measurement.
{"formula": "AuSnPSe3", "space_group": "P-1", "property": "Bader charges", "method": {"name": "r²SCAN+rVV10, with Bader's analysis of the density", "program": "our DFT code", "known_error": "In our tests on over 100 crystals, our DFT code's and VASP's mean charges of an element differed by 0.01 e in the median, and by about 0.3 e at most, in perchlorates, where our DFT code's match a calculation with all the electrons."}, "notes": ["Sites are numbered by element in the order of the structure's list, and are given only where an element's atoms differ by 0.05 e or more.", "A Bader charge is not an oxidation state: in a salt it's usually smaller, and in an alloy it also counts how the atoms share the space.", "Our own script averages the atoms' charges, and gives any maximum of the density on a bond between two like atoms of a non-metal or metalloid to those atoms.", "The values leave out spin–orbit coupling."], "caution": "The crystal's structure or ground state is in some doubt; see the notes after the results.", "values": {"mean_charges_e": {"Au": -0.05, "Sn": 0.95, "P": 0.35, "Se": -0.42}, "charges_of_unlike_sites_e": {"Se1": -0.35, "Se2": -0.37, "Se3": -0.53}, "mean_basin_volumes_Å3": {"Au": 24.0, "Sn": 26.4, "P": 20.0, "Se": 29.1}}, "structure": {"cell": {"a": 6.771, "b": 6.832, "c": 8.437, "alpha": 69.28, "beta": 89.81, "gamma": 63.37}, "sites": [["Au", "2i", 0.1391, 0.313, 0.4333], ["Sn", "2i", 0.3002, 0.5968, 0.6903], ["P", "2i", 0.1244, 0.8976, 0.1644], ["Se", "2i", 0.2019, 0.0369, 0.7357], ["Se", "2i", 0.2524, 0.5195, 0.1696], ["Se", "2i", 0.3754, 0.8347, 0.3809]], "relaxed_in": "r²SCAN+rVV10", "starting_structure": "a calculated one from the Alexandria database"}, "ground_state": {"method": "r²SCAN+rVV10", "program": "our DFT code", "energy_above_hull_meV_per_atom": 133, "magnetic_order": "none"}, "notes_on_the_results": {"notes": ["The remaining notes are on the crystal's structure and ground state.", "At its size, the gap in r²SCAN+rVV10 is typically 20 to 40% too narrow, by our tests, and can be under half the real one."]}, "run_times": {"this_property": ["Our DFT code, r²SCAN+rVV10 single point with Bader charges (12 atoms, 140 k-points): 23 s on 16 vCPUs (AMD EPYC)."]}}